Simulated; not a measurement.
{"formula": "CdZnO2", "space_group": "Pna2_1", "property": "point defect", "of": {"defect": "interstitial O"}, "method": {"name": "HSE06 supercell at one k-point, with the atoms held where r²SCAN left them after a search in PBEsol, and corrected for its size", "program": "VASP 6.6.1, with our DFT code for the band gap and the permittivities, and pydefect 0.10.1 for the correction"}, "notes": ["Charges from +2 to −2 were calculated, in a supercell of 64 atoms whose images lie 10.6 Å apart. There, at one mean-value k-point, away from Γ, VASP relaxed 18 defect structures with PBEsol, and then, with r²SCAN, the best at each charge that the defect held. A relaxation stops, often at its first step in the second functional, once it is predicted to gain under 4 meV more in the first or 8 meV in the second, and that gain is counted. One that runs out of steps may have up to 50 meV left. The size correction (after Kumagai and Oba) uses a static permittivity of 10.1 to 11.1 by axis, from our DFT code's perturbation theory with r²SCAN. That functional gives this crystal a direct gap of only 0.48 eV, so the permittivity is a rough one, from a coarse k-mesh that avoids the points of high symmetry.", "Each charge's spin was chosen at a k-point that splits degenerate levels, and in PBEsol unless another came close there, so a higher one may be the true one. Only its likeliest places were calculated, so a lower one may have been missed. Only the nearest neighbours are listed, so longer bonds may be left out.", "The remaining notes are on the crystal's structure and ground state.", "The gap of an oxide of Zn, Cd, In or tetravalent Sn in r²SCAN is often half the real one."], "caution": "Some of these results are doubtful; see the notes after them.", "values": {"host_band_gap_eV": 1.6, "stable_charges": [1, 0], "transition_levels": [{"charges": "+1/0", "above_valence_band_eV": 0.74, "below_conduction_band_eV": 0.86}]}, "structure": {"cell": {"a": 5.896, "b": 6.891, "c": 5.452}, "sites": [["Cd", "4a", 0.0898, 0.1229, 0], ["Zn", "4a", 0.0765, 0.6266, 0.0028], ["O", "4a", 0.0614, 0.6076, 0.3634], ["O", "4a", 0.1004, 0.1423, 0.4069]], "relaxed_in": "r²SCAN", "starting_structure": "a calculated one from the Alexandria database"}, "ground_state": {"method": "r²SCAN", "program": "our DFT code", "energy_above_hull_meV_per_atom": 41, "magnetic_order": "none"}, "notes_on_the_results": {"notes": ["VASP then ran HSE06 on three of the defect's structures and on the perfect cell, with the atoms held. Those are the states that were stable in r²SCAN or might become so, and the hybrid hasn't tested any other charge. The valence-band top is the perfect cell's highest level, moved by r²SCAN's step from its k-point to the true top, and the gap of 1.6 eV is HSE06's by our DFT code.", "As the Fermi level rises through the gap, the defect's charge goes from +1 to 0. (+1/0) lies 0.74 eV above the valence-band top and 0.86 eV below the conduction-band bottom. No negative state was found to be stable in the gap.", "Counting from the valence-band top, the study from r²SCAN's energies, in the same gap, has (+1/0) at 0.76 eV.", "At a charge of 0, it has 1 O at 1.53 Å, and one O atom has moved 0.7 Å away from it. At a charge of +1, with one unpaired electron and 85% of the atoms' spin on two O, it has 1 O at 1.35 Å.", "At a charge of 0, HSE06 leaves a force of 1.2 eV/Å, net of any in the perfect cell, on an atom, so that state might gain up to some tenths of an eV by relaxing.", "The remaining notes are on the crystal's structure and ground state.", "Learned potentials relaxed some other structures of this formula and put them higher, and DFT didn't calculate them, so one may still be lower."], "on_the_method": {"known_error": "This sort of defect wasn't checked systematically, but donors' levels deeper than 0.1 eV were 0.3 eV from measured ones on average, and anion vacancies' 0.5 eV."}}, "run_times": {"this_property": ["Our DFT code, r²SCAN single point (16 atoms, 48 k-points): 11 s on 4 vCPUs (AMD EPYC).", "Our DFT code, HSE06 single point (16 atoms, 90 k-points): 1.8 min on 16 vCPUs (AMD EPYC).", "Our DFT code, r²SCAN single point with band energies (16 atoms, 108 k-points, bands at 4 k-points): 20 s on 4 vCPUs (AMD EPYC).", "Our DFT code, r²SCAN DFPT permittivity and Born charges with their ground state (16 atoms, 32 k-points): 2.6 min on 16 vCPUs (AMD EPYC).", "Our DFT code, r²SCAN DFPT Γ-point phonons with their ground state (16 atoms, 32 k-points): 14 min on 16 vCPUs (AMD EPYC).", "pydefect, finite-size charge corrections, 17 runs: 2 to 3 s each on 4 vCPUs, summing to 36 s.", "Its runs, timed or not, include those on the perfect crystal, and the semilocal search for the defect's structures."]}}